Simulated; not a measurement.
{"formula": "AlVO4", "space_group": "P-1", "property": "point defect", "of": {"defect": "Mo on V's site", "site": ["V", "2i", 0.4831, 0.1997, 0.3751]}, "method": {"name": "r²SCAN supercell at one k-point, searched from several starting structures in PBEsol, relaxed in VASP, given its energies by single points in our DFT code, corrected for its size, and set against HSE06's band edges", "program": "VASP 6.6.1 for the supercells' structures, with our DFT code for their energies, our DFT code for the band edges and the permittivity, and pydefect 0.10.1 for the correction", "known_error": "Twenty donors' levels were 0.15 eV from measured ones on average, but the seven deeper than 0.1 eV were 0.4 off and the worst 1.4; formation energies were 0.5 eV off for Schottky and Frenkel pairs, nearly all in halides, and a like calculation of neutral oxygen vacancies was 0.8 eV off. All those tests but the oxygen vacancies' had VASP's energies for the supercells, and not our DFT code's. The cells weren't relaxed again in our DFT code, which would usually change the energies only slightly."}, "notes": ["Only the nearest neighbours are listed, so longer bonds may be left out. In such a compound of V, HSE06's gap may be too wide as well as too narrow, and the levels' depths err with it. The edges' error also passes into the formation energies of charged states, and of those with a shallow or localised carrier.", "The remaining notes are on the crystal's structure and ground state.", "In our tests on thirteen oxides of pentavalent V, the gap in r²SCAN was from 13% narrower than the measured one to 30% wider, and more often wider."], "caution": "Some of these results are doubtful; see the notes after them.", "structure": {"cell": {"a": 6.523, "b": 7.744, "c": 9.12, "alpha": 96.21, "beta": 107.21, "gamma": 101.43}, "sites": [["Al", "2i", 0.0372, 0.1926, 0.4924], ["Al", "2i", 0.2509, 0.8003, 0.0918], ["Al", "2i", 0.4609, 0.383, 0.7101], ["V", "2i", 0.0029, 0.4963, 0.7552], ["V", "2i", 0.196, 0.1002, 0.8438], ["V", "2i", 0.4831, 0.1997, 0.3751], ["O", "2i", 0.0426, 0.2007, 0.9255], ["O", "2i", 0.0492, 0.0233, 0.6427], ["O", "2i", 0.0492, 0.349, 0.3522], ["O", "2i", 0.1553, 0.3684, 0.6741], ["O", "2i", 0.1594, 0.5976, 0.9319], ["O", "2i", 0.2486, 0.6353, 0.2365], ["O", "2i", 0.2529, 0.7972, 0.5326], ["O", "2i", 0.2577, 0.935, 0.9342], ["O", "2i", 0.3546, 0.2267, 0.5239], ["O", "2i", 0.3582, 0.0093, 0.246], ["O", "2i", 0.4562, 0.2427, 0.8612], ["O", "2i", 0.4778, 0.3818, 0.2852]], "relaxed_in": "r²SCAN", "starting_structure": "a calculated one from the Materials Project"}, "values": {"host_band_gap_eV": 4.72, "stable_charges": [1, 0], "further_charges_may_be_stable": true, "transition_levels": [{"charges": "+1/0", "above_valence_band_eV": null, "below_conduction_band_eV": null}], "formation_energy_with_fermi_level_at_valence_band_top_eV": {"+1": -2.55, "0": null}, "formation_energy_with_fermi_level_in_mid_gap_eV": -0.19, "growth_for_these_energies": {"favours_the_defect": "most", "chemical_potentials_from_elements_at_0_K_eV": {"Mo": -2.49, "V": -3.92}, "in_equilibrium_with": ["solid Al₂O₃ from the Materials Project", "solid V₉O₁₇", "solid Al₂Mo₃O₁₂ from the Materials Project"]}, "unpaired_electrons": {"+1": 0, "0": 1}}, "ground_state": {"method": "r²SCAN", "program": "our DFT code", "energy_above_hull_meV_per_atom": 0, "magnetic_order": "none"}, "notes_on_the_results": {"notes": ["Charges from +1 to −1 were calculated, in a supercell of 108 atoms whose images lie 10.7 Å apart. There, at one mean-value k-point, away from Γ, VASP relaxed ten defect structures with PBEsol, and then, with r²SCAN, the best at each charge that the defect held. A relaxation stops, often at its first step in the second functional, once it is predicted to gain under 4 meV more in the first or 8 meV in the second, and that gain is counted. One that runs out of steps may have up to 50 meV left. The size correction (after Kumagai and Oba) uses a static permittivity of 7.8 to 9.4 by axis. Of three sites it is on the one that is lowest at a charge of +1, by 0.03 and 0.12 eV in PBEsol. Its other charges were started only there, and on another site its levels may differ.", "Aligned by the mean electrostatic potential, HSE06's valence-band top lies 0.73 eV below r²SCAN's, and its conduction-band bottom 0.53 eV above r²SCAN's, whose gap is 3.45 eV with the supercell's settings. Unless it is said below, a deep level stays put while those edges move, so its depth changes by that edge's shift.", "The formation energies and levels are from single points in our DFT code with r²SCAN, at the same k-point, on the structures that VASP relaxed: the perfect cell's and the defect's at charges of +1 and 0, and also as the trapped electron distorts it. The elements' energies are our DFT code's too, as the chemical potentials are. The structures, the spins, the orbitals that decide which states count and the relaxation that follows a capture are VASP's. So are r²SCAN's own gap and band edges above.", "It isn't known whether the defect can turn negative.", "At a charge of +1, it has 4 O at 1.72 to 1.83 Å, where V had 4 O at 1.67 to 1.81 Å. At a charge of 0 the defect has the localised electron. 69% of its orbital is on one Mo, with 13% on one O nearby. The Mo's 4 bonds to O, of 1.72 to 1.83 Å, lengthen by between 0.04 and 0.09 Å.", "The following capture's numbers are only for information, and aren't settled, since the energy of one of its two charges isn't. At a charge of 0 the defect can capture a hole from the valence-band top, which frees 3.23 eV. The atoms then move, by 1.7 amu^½ Å in mass-weighted distance, and give 1.05 eV to phonons, so the emission peaks at 2.18 eV. Of that relaxation, 0.30 eV is the correction for the cell's size, mostly for the ions' polarisation beyond it. The motion and its forces are only those within the cell. By the forces that set off that motion, the phonons' mean energy is 95 meV, and so the Huang–Rhys factor is 11. That makes the band 0.74 eV wide at half its height in the cold, and 0.76 eV at 300 K. The two states' parabolas cross 1.1 eV up, which is the classical barrier to capture without light. Any error in HSE06's gap passes into these energies.", "Where Mo has a partly filled d or f shell, its levels are less sure, since r²SCAN misplaces such a shell. At a charge of −1 the extra electrons spread widely from each of the search's usual starting structures that settled in PBEsol, whose conduction band lies too low. A DX centre isn't ruled out.", "At a charge of 0 the electron settles deeply on Mo, whose empty d levels r²SCAN may put far too low, so that charge's energy and levels aren't settled.", "These numbers aren't settled, and are only for information. With the Fermi level at the valence-band top, the formation energy came out at 0.68 eV at a charge of 0. A localised carrier's energy is from an orbital of the distorted cell without it, and moves with its band edge from r²SCAN to HSE06. Counted from the valence-band top, the runs put the level (+1/0) at 3.23 eV.", "O₂ is taken as no richer than at 1000 K and 1 bar, and all else is at 0 K. With the Fermi level less than 2.55 eV above the valence-band top its energy is below zero, so it would form until it had pushed the Fermi level back."]}, "run_times": {"this_property": ["Our DFT code, r²SCAN single point (36 atoms, 24 k-points): 8 s on 16 vCPUs (AMD EPYC).", "Our DFT code, r²SCAN single point, 4 runs (108 atoms, 1 k-point): from 29 s (charged cell) to 94 s (spin-polarised) on 4 vCPUs (Intel Xeon), summing to 3.5 min.", "Our DFT code, HSE06 single point with band energies (36 atoms, 12 k-points, bands at 4 k-points): 3.2 min on 16 vCPUs (AMD EPYC).", "Our DFT code, r²SCAN single point with band energies (36 atoms, 60 k-points, bands at 4 k-points): 13 s on 16 vCPUs (AMD EPYC).", "Our DFT code, r²SCAN single point with band energies (36 atoms, 60 k-points, bands at 13 k-points): 53 s on 4 vCPUs (Intel Xeon).", "Our DFT code, r²SCAN DFPT Γ-point phonons, permittivity and Born charges with their ground state (36 atoms, 24 k-points, further k-points of its own for the field's response): 1.7 min on 16 vCPUs (AMD EPYC).", "pydefect, finite-size charge corrections, 18 runs: 2 to 3 s each on 4 vCPUs, summing to 41 s.", "Its runs, timed or not, include those on the perfect crystal, and any on an element, but not those behind its hull of competing phases."]}}